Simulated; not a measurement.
{"formula": "Mn3PdS6", "space_group": "R-3", "property": "altermagnetism and spin splitting", "method": {"name": "r²SCAN", "program": "dft", "known_error": "Its classing of a given order agreed with a second analysis for all 137 antiferromagnets in our tests, so it is as sure as the calculated order and structure."}, "notes": ["The remaining notes are on the crystal's structure and ground state.", "Without a U, r²SCAN can turn an insulating sulfide or selenide with moments into a metal, as r²SCAN did GaV₄S₈ in our tests, though most such metals had no gap in HSE06 either.", "r²SCAN can give a metal moments that are too large, or that the real one lacks, and can choose the wrong order."], "values": {"is_altermagnet": false, "largest_spin_moment_within_a_sphere_μB": 3.56}, "structure": {"cell": {"a": 5.977, "c": 17.422}, "sites": [["Mn", "3a", 0, 0, 0], ["Mn", "6c", 0, 0, 0.3292], ["Pd", "3b", 0, 0, 0.5], ["S", "18f", -0.0064, 0.3351, 0.7427]], "relaxed_in": "r²SCAN", "starting_structure": "a calculated one from the Alexandria database"}, "ground_state": {"method": "r²SCAN", "program": "dft", "energy_above_hull_meV_per_atom": 57, "magnetic_order": "antiferromagnetic"}, "notes_on_the_results": {"notes": ["In the calculated order, spins are parallel out to 3.45 Å, and opposed in all of the Mn1–Mn2 pairs at 5.73 Å and in all of the Mn2–Mn2 pairs at 5.95 Å. An element's sites are numbered as they come in the structure. The real crystal's pattern can be another.", "It isn't an altermagnet, since a translation takes one spin's atoms to the other's, which makes the two spins' bands the same at every k-point. None of the orders that were searched is one."]}}